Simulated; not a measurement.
{"formula": "Na2SrBe2F8", "space_group": "R-3m", "property": "relaxed structure and formation energy", "method": {"name": "r²SCAN", "program": "dft", "known_error": "On oxides and halides in our tests, it missed measured formation enthalpies by 0.07 eV per atom and volumes by 1% on average. Its competing phases and elements may have used any of our builds. Put on one zero, their energies agreed within 0.13 meV per atom in nine of ten, but about one magnetic run in fifty ended in another state."}, "notes": ["A learned potential took the relaxation's first steps, and DFT finished it. No distortion of lower symmetry was looked for, except any that an order of spins or orbitals brings, so the crystal may be unstable against one.", "The hull is built from a list of measured and predicted phases of these elements, in the same method. Most of those were relaxed by a learned potential and then loosely by DFT, which in a few left the potential's cell as it was.", "A label such as F1 counts that element's sites, in the structure's order.", "The formation energy is relative to bcc Na, fcc Sr (ferromagnetic in r²SCAN, unlike the real metal; the moments lower that metal by about 8 meV per Sr atom), hcp Be and F₂ molecules.", "Our list of phases has no other structure of this formula, so none was compared.", "The gap of a halide in r²SCAN is typically 25 to 35% too narrow, by our tests."], "values": {"formation_energy_eV_per_atom": -3.547, "energy_above_hull_meV_per_atom": 16, "cohesive_energy_eV_per_atom": 4.98, "band_gap_eV": 8.13, "gap_is_direct": true, "least_direct_gap_eV": 8.13, "density_g_per_cm3": 3.41, "volume_Å3_per_atom": 11.38, "magnetic_order": "none", "dimensions_of_bonding": 3, "is_polar": false, "nearest_neighbours_Å": {"Be–F": 1.54, "Na–F": 2.34, "Sr–F": 2.46}, "neighbours": {"Na": "10 F (1 at 2.34, 3 at 2.42 and 6 at 2.68 Å)", "Sr": "12 F (6 at 2.46 and 6 at 3.02 Å) [distorted SrF₁₂ icosahedron]", "Be": "4 F (3 at 1.54 and 1 at 1.57 Å) [BeF₄ tetrahedron]", "F1": "1 Be at 1.57 Å, 1 Na at 2.34 Å and 3 Sr at 3.02 Å", "F2": "1 Be at 1.54 Å, 3 Na (1 at 2.42 and 2 at 2.68 Å) and 1 Sr at 2.46 Å"}, "shortest_distances_of_other_pairs_Å": {"Na–Be": 3.21, "Na–Na": 3.27, "Sr–Be": 3.33, "Be–Be": 3.44, "Na–Sr": 3.75}, "lowest_mixture_of_other_formulas": [{"formula": "Na2BeF4", "space_group": "Pnma", "share_of_atoms": 0.538, "formation_energy_eV_per_atom": -3.252, "structure_is_from": "the Materials Project"}, {"formula": "SrBeF4", "space_group": "P2_1/c", "share_of_atoms": 0.462, "formation_energy_eV_per_atom": -3.927, "structure_is_by_analogy": true}], "energy_above_that_mixture_meV_per_atom": 16}, "structure": {"cell": {"a": 5.229, "c": 18.744}, "sites": [["Na", "6c", 0, 0, 0.2], ["Sr", "3a", 0, 0, 0], ["Be", "6c", 0, 0, 0.4083], ["F", "6c", 0, 0, 0.3247], ["F", "18h", 0.1609, 0.8391, 0.5652]], "relaxed_in": "r²SCAN", "before_relaxation": {"source": "a calculated one, made by putting other elements into a structure from the Materials Project or the Crystallography Open Database and relaxing it with the learned potential PET-OMat", "space_group": "R-3m", "cell": {"a": 5.352, "c": 18.968}, "sites": [["Na", "6c", 0, 0, 0.2003], ["Sr", "3a", 0, 0, 0], ["Be", "6c", 0, 0, 0.4073], ["F", "6c", 0, 0, 0.324], ["F", "18h", 0.1599, 0.8401, 0.5663]]}}, "notes_on_the_results": {"notes": ["Through its 10 F, Na shares faces with 3 Na and 4 Sr, edges with 3 Be, and corners with 6 Na and 4 Be. Through its 12 F, Sr shares faces with 8 Na, and edges with 6 Sr and 6 Be. Through its 4 F, Be shares edges with 3 Na and 3 Sr, and corners with 4 Na.", "No moments survive from a start with parallel spins.", "The band gap is direct, at Γ."]}, "run_times": {"relaxation_and_ground_state": ["The learned potential PET-MAD, first guess at the structure, which DFT may not use (13 atoms): 10 s on 4 vCPUs (AMD EPYC).", "r²SCAN single point, 2 runs (13 atoms): 12 s (245 k-points) and 13 s (108 k-points, spin-polarised) on 4 vCPUs (Intel Xeon).", "r²SCAN relaxation (13 atoms, 108 k-points, 4 steps): 13 s on 4 vCPUs (Intel Xeon).", "r²SCAN single point with band energies, 2 runs (13 atoms, 108 k-points): 8 s (bands at 13 k-points) and 21 s (bands at 60 k-points) on 4 vCPUs (Intel Xeon).", "Together these used 5.1 vCPU-minutes."]}}